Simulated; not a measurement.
{"formula": "CuVS3", "space_group": "Pnma", "property": "Bader charges", "method": {"name": "r²SCAN, with Bader's analysis of the density", "program": "our DFT code", "known_error": "In our tests on over 100 crystals, our DFT code's and VASP's mean charges of an element differed by 0.01 e in the median, and by about 0.3 e at most, in perchlorates, where our DFT code's match a calculation with all the electrons."}, "notes": ["Sites are numbered by element in the order of the structure's list, and are given only where an element's atoms differ by 0.05 e or more.", "A Bader charge is not an oxidation state: in a salt it's usually smaller, and in an alloy it also counts how the atoms share the space.", "Our own script averages the atoms' charges, and gives any maximum of the density on a bond between two like atoms of a non-metal or metalloid to those atoms.", "The remaining notes are on the crystal's structure and ground state.", "r²SCAN puts Cu's and Ag's filled d levels too high, so such a compound's gap is typically 0.6 to 1.1 eV too narrow, and can close."], "values": {"mean_charges_e": {"Cu": 0.56, "V": 1.62, "S": -0.73}, "charges_of_unlike_sites_e": {"S1": -0.73, "S2": -0.83, "S3": -0.62}, "mean_basin_volumes_Å3": {"Cu": 12.2, "V": 8.6, "S": 23.1}}, "structure": {"cell": {"a": 9.354, "b": 3.356, "c": 11.495}, "sites": [["Cu", "4c", 0.233, 0.25, 0.2143], ["V", "4c", 0.392, 0.25, 0.8704], ["S", "4c", 0.2736, 0.25, 0.4051], ["S", "4c", 0.4234, 0.25, 0.0957], ["S", "4c", 0.4229, 0.25, 0.6832]], "relaxed_in": "r²SCAN", "starting_structure": "a calculated one from the Alexandria database"}, "ground_state": {"method": "r²SCAN", "program": "our DFT code", "energy_above_hull_meV_per_atom": 81, "magnetic_order": "none"}, "run_times": {"this_property": ["Our DFT code, r²SCAN single point with Bader charges (20 atoms, 108 k-points): 66 s on 4 vCPUs (Intel Xeon)."]}}